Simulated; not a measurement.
{"formula": "Ba3SnTeS4", "space_group": "Cmcm", "property": "lattice thermal conductivity", "of": {"temperature_K": 600}, "method": {"name": "the phonons' Boltzmann equation by relaxation times, with three-phonon and isotope scattering, and wave-like tunnelling between branches, on forces from r²SCAN+rVV10", "program": "The DFT code and phono3py 4.13, with our own scripts for the force constants", "known_error": "In our tests near 300 K, some in PBEsol, crystals that were too anharmonic for this method or had imaginary modes came out at 0.3 to 4 times the measured value."}, "notes": ["The crystal is taken as perfectly ordered, and any mixing of its elements on one kind of site, as in a solid solution, would usually lower the conductivity, and greatly if their masses differ widely.", "An element's sites are numbered in the order in which the structure lists them.", "Wavevectors q are in the reciprocal axes of the conventional cell.", "The values leave out spin–orbit coupling.", "The remaining notes are on the crystal's structure and ground state.", "The gap in r²SCAN+rVV10 is typically 20 to 30% too narrow, by our tests.", "With spin–orbit coupling a gap in r²SCAN+rVV10 is usually too narrow, so it needn't be nearer the real one than the gap without."], "caution": "Some of these results are doubtful; see the notes after them.", "structure": {"cell": {"a": 6.968, "b": 16.442, "c": 9.795}, "sites": [["Ba", "4c", 0, 0.0498, 0.25], ["Ba", "8f", 0, 0.3456, 0.0164], ["Sn", "4c", 0, 0.8162, 0.25], ["Te", "4c", 0, 0.504, 0.25], ["S", "8f", 0, 0.1068, 0.5475], ["S", "8g", 0.2264, 0.2313, 0.25]], "relaxed_in": "r²SCAN+rVV10", "starting_structure": "a calculated one from the Open Quantum Materials Database"}, "values": {"conductivity_W_per_m_K": null}, "ground_state": {"method": "r²SCAN+rVV10", "program": "dft", "energy_above_hull_meV_per_atom": 10, "magnetic_order": "none"}, "notes_on_the_results": {"notes": ["The conductivity isn't settled, since the fitted force constants give imaginary phonons, among them one of 5i cm⁻¹ at q = (0, 0, 1/6) (in the Brillouin zone of Cmcm), moving the atoms mostly along a, with 50% of its kinetic energy on Ba (33% on Ba2 and 17% on Ba1), 22% on S (13% on S1), 15% on Te and 13% on Sn, which may be the fit's error or a real instability.", "With the imaginary modes simply left out, phono3py gives 0.37 W/(m K) at 600 K, as a mean over directions, with principal values from 0.34 to 0.44. That is by relaxation times and tunnelling, and without four-phonon scattering. It may be far off, and counts as no value. In our test in DFT, five real crystals with modes of up to 110i cm⁻¹ came out at 0.3 to 1.9 times their measured conductivities.", "In its harmonic spectrum, by frozen waves, a mode at Γ or on the zone's boundary is too soft, beside the calculation's noise, to be sure of its frequency or that it's real."]}, "run_times": {"this_property": ["Drawing of randomly displaced supercells: 2 s on 4 vCPUs (AMD EPYC).", "r²SCAN+rVV10 single point, 82 runs: from 9 s (54 atoms, 4 k-points) to 46 s (90 atoms, 2×2×2 k-mesh) on 16 vCPUs (AMD EPYC), summing to 26 min.", "r²SCAN DFPT permittivity and Born charges with their ground state (18 atoms, 36 k-points, further k-points of its own for the field's response): 70 s on 16 vCPUs (AMD EPYC).", "phono3py, harmonic phonons, after a fit of force constants to given forces (18 atoms, 378 q-points): 68 s on 16 vCPUs (AMD EPYC).", "phono3py, phonon Boltzmann transport by relaxation times with three-phonon scattering, after a fit of force constants to given forces (18 atoms, 378 q-points): 2.7 min on 16 vCPUs (AMD EPYC).", "Together these used 8.3 vCPU-hours."]}}